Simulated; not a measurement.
{"formula": "BaAuAlSn2", "space_group": "I4mm", "property": "optical response and colour of a metal", "method": {"name": "r²SCAN", "program": "dft", "known_error": "In our tests on 21 metals, its reflectance near 633 nm missed the measured one by 4 percentage points in the median, but by 19 to 28 in copper, TiN and AuAl₂, and in an earlier test by 38 in VN."}, "notes": ["The spectrum is that of independent particles, without local fields or spin–orbit coupling. The free electrons' damping isn't calculated, but taken as 0.1 eV. The transitions between bands are smeared by 0.1 eV, and their lifetimes, which would smooth peaks and dips, are left out.", "A reflectance is a flat surface's at normal incidence, and the colour is that of its mirror reflection in daylight. They and ε are means over polarisations. The film is free-standing and has that mean ε, and the sunlight is AM1.5G. The sphere is far smaller than the wavelength, and a value for a range is a mean over photon energy. The dip is the lowest clear local minimum from 390 to 750 nm, and its place is only rough.", "r²SCAN puts the filled d bands of Au too high, so any transitions from them begin too low, in a true metal by some tenths of an eV.", "The lowest plasmon is taken as the first energy at which ε₁ rises through zero with an ε₂ under 2, or under 5 if that zero is sharp. The strongest peak of energy loss can lie far higher. Over 8 eV ε₁ often grazes zero, so the plasmon can be many eV wide, and another zero could have counted. Its energy hasn't been tested against measurement."], "values": {"unscreened_plasma_energy_of_free_electrons_eV": 5.3, "least_unscreened_plasma_energy_over_polarisations_eV": 3.71, "polarisation_of_plasmon_and_onset": "across c", "lowest_plasmon_eV": 11.27, "interband_onset_eV": null, "reflectance_percent": {"450 nm": 52, "550 nm": 54, "633 nm": 56, "650 nm": 56}, "permittivity_at_633_nm": {"ε1": -0.82, "ε2": 18}, "dip_in_reflectance": {"wavelength_nm": 440, "reflectance_percent": 52}, "interband_ε2": {"0.5 eV": 36, "0.75 eV": 27, "1 eV": 27, "1.25 eV": 20, "1.5 eV": 15, "2 eV": 17, "3 eV": 16, "5 eV": 5.1}, "plasmonic_quality_−ε1/ε2_at_633_nm": 0.05, "colour_CIELAB": {"L*": 79, "a*": 1, "b*": 1, "C*": 2}, "sunlight_absorbed_by_an_opaque_piece_percent": 39, "daylight_through_a_10_nm_film_percent": 25, "width_of_hyperbolic_range_eV": 0.0, "absorption_of_a_small_sphere_in_water_um2_per_um3": {"400 to 700 nm": 15, "700 to 1350 nm": 5.4}, "mean_interband_ε2_from_800_to_2500_nm": 24}, "structure": {"cell": {"a": 4.838, "c": 11.248}, "sites": [["Ba", "2a", 0, 0, 0], ["Au", "2a", 0, 0, 0.3876], ["Al", "2a", 0, 0, 0.6099], ["Sn", "4b", 0, 0.5, 0.2508]], "relaxed_in": "r²SCAN", "starting_structure": "a calculated one from the Open Quantum Materials Database"}, "ground_state": {"method": "r²SCAN", "program": "dft", "energy_above_hull_meV_per_atom": 51, "magnetic_order": "none"}, "notes_on_the_results": {"notes": ["The free electrons' plasma energy is 5.30 eV (5.9 across c and 3.7 along c). The plasmon is given for light polarised across c, where the crystal conducts best. With the transitions between bands, the lowest plasmon lies at 11.27 eV, where that polarisation's ε₁ rises through zero and ε₂, with the free electrons' part, is 0.71.", "For light polarised across c, the ε₂ of the transitions between bands is already over 1 at 0.3 eV, the lowest energy that is looked at, so no onset is given. A clear window, in which it stays under 1 just above the plasmon, is looked for only where the plasmon lies under 5 eV.", "At 633 nm, by axis, ε is −6.3 + 17i across c and 10 + 20i along c. Depending on the polarisation, it reflects 59% across c and 49% along c, a contrast of 10 points.", "The absorption of a small sphere of it in water has no strong, clear peak between 0.5 and 5 eV, but rises to 112 μm² per μm³ by 5 eV. The sphere's plasmon needs ε₁ near −3.5 and a small ε₂.", "From 0.78 eV to 3.08 eV, ε₁ is negative for one polarisation and positive for another. But to count as hyperbolic it has to be larger in size than ε₂ in both, and no such range is 0.05 eV wide. Within that stretch it comes nearest at 1.45 eV, where ε is −14 + 18i across c and 8.8 + 12i along c."]}, "run_times": {"this_property": ["r²SCAN single point with independent-particle optics (5 atoms, 512 k-points, 73 bands, k·p interpolation between the k-points): 57 s on 4 vCPUs (AMD EPYC)."]}}